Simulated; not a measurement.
{"material": "amorphous In₇₄Si₁₈Sn₈ oxide", "nominal_atomic_percent": {"In": 28.14, "O": 61.98, "Si": 6.84, "Sn": 3.04}, "how_its_cells_were_made": "The learned potential PET-MAD-S 1.6 cooled 6 melts of about 100 atoms (starting temperature 3200 to 3800 K) at 71 to 85 K/ps, with its pressure corrected to DFT's, to 45% of their starting temperature, and then to 300 K in a few ps. VASP, in r²SCAN+rVV10 without spin, then relaxed each glass's atoms and volume at 0 K. Springs kept the hot anions from pairing. So fast a quench leaves more disorder than a real glass has, and the composition may really crystallise or unmix.", "cell": "Number 3 of 6. One cell's values scatter about the glass's.", "atoms_in_the_cell": {"In": 28, "O": 62, "Si": 7, "Sn": 3}, "structure": {"method": "A learned potential's quench, last relaxed in r²SCAN+rVV10 by our DFT code.", "cubic_cell_side_angstrom": 10.893, "positions_angstrom": {"In": [[10.85, 8.92, 0.14], [9.37, 0.98, 1.14], [9.19, 5.71, 4.25], [3.95, 10.66, 6.32], [5.86, 6.21, 3.93], [1.89, 0.53, 8.86], [4.6, 5.55, 7.81], [4.74, 9.22, 2.86], [8.05, 9.07, 9.25], [6.36, 0.94, 0.19], [1.87, 2.72, 6.33], [6.74, 3.56, 2.48], [4.77, 9.39, 9.84], [3.02, 4.68, 3.9], [9.89, 2.47, 9.4], [7.88, 8.79, 1.94], [7.99, 3.67, 6.77], [3.77, 3.54, 1.04], [0.3, 4.07, 1.29], [1.95, 8.33, 7.76], [6.91, 9.02, 5.7], [10.2, 5.95, 9.07], [7.24, 0.75, 4.03], [1.3, 7.94, 3.15], [2.66, 0.12, 1.29], [7.19, 0.87, 7.58], [9.85, 2.57, 4.26], [7.05, 3.88, 9.87]], "O": [[0.67, 10.1, 7.6], [2.96, 1.28, 7.23], [1.41, 10.54, 10.68], [10.83, 2.27, 0.33], [8.86, 7.72, 0.21], [3.29, 6.96, 8.72], [10.76, 0.89, 2.84], [5.05, 8.01, 4.66], [6.44, 10.71, 9.27], [2.13, 6.82, 6.23], [5.83, 5.53, 9.5], [6.77, 5.36, 7.06], [8.76, 6.82, 2.51], [6.58, 2.79, 8.1], [1.05, 7.34, 1.15], [8.56, 7.12, 8.34], [4.38, 5.88, 5.71], [8.95, 4.23, 8.79], [9.58, 4.18, 5.63], [7.97, 7.15, 5.6], [8.41, 9.85, 7.17], [3.26, 8.78, 6.07], [1.0, 2.62, 8.5], [3.87, 7.99, 0.24], [0.04, 5.87, 7.21], [2.91, 2.58, 10.24], [7.29, 4.79, 4.05], [8.29, 2.13, 2.77], [0.24, 1.54, 5.63], [10.08, 4.21, 2.97], [3.04, 4.09, 7.94], [3.35, 9.9, 8.49], [7.59, 10.78, 1.49], [2.75, 9.33, 2.43], [4.7, 10.64, 0.76], [3.29, 1.81, 2.26], [2.12, 4.33, 2.09], [0.73, 7.61, 9.45], [10.01, 9.38, 2.25], [3.39, 2.71, 4.73], [8.01, 1.85, 5.62], [8.11, 2.13, 10.6], [1.37, 4.83, 10.01], [5.97, 7.52, 2.12], [7.31, 5.42, 0.79], [9.26, 10.53, 4.64], [6.27, 7.94, 7.43], [4.85, 4.68, 2.81], [5.64, 1.96, 3.43], [5.78, 2.97, 0.62], [9.89, 5.38, 0.27], [0.15, 6.65, 4.57], [5.99, 10.87, 6.11], [2.97, 6.86, 3.84], [3.84, 5.47, 0.3], [9.28, 1.34, 7.86], [1.46, 4.48, 5.31], [3.99, 0.11, 4.2], [9.47, 10.27, 10.3], [0.74, 9.55, 4.34], [6.79, 9.62, 3.66], [6.45, 8.28, 10.4]], "Si": [[8.73, 6.27, 0.97], [7.45, 6.82, 7.17], [3.56, 7.33, 5.34], [4.07, 1.64, 3.71], [2.16, 3.6, 9.21], [0.83, 5.9, 5.86], [10.49, 10.32, 3.54]], "Sn": [[10.08, 0.04, 6.55], [5.51, 6.65, 0.28], [2.37, 6.71, 10.56]]}}, "density": {"method": "The volume that VASP's r²SCAN+rVV10 gave after the learned potential's quench.", "known_error": "It was 4% from the measured density (root mean square) in 45 oxide glasses and dense films.", "g_per_cm3": 6.12}, "thermal_conductivity": {"method": "Calculated by the harmonic theory of Allen and Feldman, in r²SCAN+rVV10 without spin, by our plane-wave PAW DFT code. That relaxed the cell's atoms again at its volume, to 0.003 eV/Å, and found its force constants by perturbation theory, at 500 eV and Γ. They were interpolated to 4×4×4 wavevectors, with the long-ranged forces of the Born charges. A mode's diffusivity sums its couplings to the others by the heat flux, and we gave that sum's delta function a Gaussian's standard deviation of 1.1 meV, which is four spacings of the lower half of the modes. The modes have Bose–Einstein statistics, and the structure is frozen at every temperature. Anharmonicity, the long free paths of sound waves, any electrons' heat and a film's interfaces are left out.", "known_error": "It usually reads low, and it failed its check on films. For about 55 bulk oxide glasses at room temperature, it gave a median 0.8 of the measured value, and 0.65 to 1.1 for eight in ten. About a quarter of those were measured as diffusivities, which we multiplied by our own heat capacities. For 19 oxide and nitride films the median was 0.8 too, but that range was 0.5 to 1.6, and it predicted the changes between one laboratory's films no better than assuming none. In–Zn and In–Ga–Zn oxides read 0.45 to 0.75, and no oxide of Hf or Zr could be checked. Other temperatures are nearly unchecked, and the cold values can be much lower still, as Si₃N₄'s was at 100 K.", "at_300_k_w_per_m_k": 0.675, "along_x_y_and_z_at_300_k_w_per_m_k": [0.653, 0.686, 0.686], "by_temperature_w_per_m_k": {"100 K": 0.395, "150 K": 0.507, "200 K": 0.585, "250 K": 0.638, "300 K": 0.675, "400 K": 0.721, "500 K": 0.746, "600 K": 0.761}}, "dielectric_response": {"method": "Perturbation theory in r²SCAN+rVV10 by our DFT code, on a shifted 2×2×2 mesh, with the ions' part from the harmonic modes at Γ. One soft mode can dominate that part in a cell.", "known_error": "These weren't themselves checked against measurements. In 356 oxide cells both constants were a median 2% above those of a method in VASP, whose static constant erred by about 25% against measured oxides. That one was 1.6 to 1.8 times too high for five of nine films with much La or Zr, and only 0.4 to 0.6 of the four highest measured constants, those of Nb₂O₅, SrTa₂O₆, LaLuO₃ and a bismuth borate.", "electronic_dielectric_constant": 3.99, "static_dielectric_constant": 14.1, "mean_born_charges_e": {"In": 3.28, "O": -2.04, "Si": 3.22, "Sn": 4.0}}, "run_times": ["r²SCAN+rVV10 relaxation, perturbation theory with a field and Allen–Feldman sums in our DFT code (100 atoms): 581 s on 16 vCPUs (AMD EPYC)."]}